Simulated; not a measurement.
{"formula": "Ti3CN2", "space_group": "Immm", "property": "relaxed structure and formation energy", "method": {"name": "r²SCAN", "program": "dft", "known_error": "On compounds other than oxides and halides in our tests, it missed measured formation enthalpies by 0.06 eV per atom and volumes by 1.6% on average. Its competing phases and elements may have used any of our builds. Put on one zero, their energies agreed within 0.13 meV per atom in nine of ten, but about one magnetic run in fifty ended in another state."}, "notes": ["A learned potential took the relaxation's first steps, and DFT finished it. No distortion of lower symmetry was looked for, except any that an order of spins or orbitals brings, so the crystal may be unstable against one.", "The hull is built from a list of measured and predicted phases of these elements, in the same method. Most of those were relaxed by a learned potential and then loosely by DFT, which in a few left the potential's cell as it was.", "In our tests the cohesive energies of 22 transition metals missed by 0.4 eV per atom on average, and a compound carries its elements' errors in proportion.", "The states at the Fermi level are averaged over about 0.1 eV.", "A label such as Ti1 counts that element's sites, in the structure's order.", "The formation energy is relative to ω-Ti (lower in r²SCAN than its usual form), graphite and N₂ molecules.", "Our list of phases has no other structure of this formula, so none was compared."], "values": {"formation_energy_eV_per_atom": -1.657, "energy_above_hull_meV_per_atom": 0, "cohesive_energy_eV_per_atom": 6.86, "band_gap_eV": 0.0, "states_at_fermi_level_per_eV_per_atom": 0.36, "unenhanced_sommerfeld_coefficient_mJ_per_K2_per_mol_of_atoms": 0.84, "density_g_per_cm3": 5.25, "volume_Å3_per_atom": 9.68, "magnetic_order": "none", "dimensions_of_bonding": 3, "is_polar": false, "nearest_neighbours_Å": {"Ti–C": 2.12, "Ti–N": 2.13}, "neighbours": {"Ti1": "2 C at 2.13 Å, 4 N at 2.13 Å and 12 Ti (8 at 3.00, 2 at 3.01 and 2 at 3.04 Å) [TiC₂N₄ octahedron]", "Ti2": "2 C at 2.12 Å, 4 N (2 at 2.13 and 2 at 2.15 Å) and 12 Ti at 2.97 to 3.04 Å [TiC₂N₄ octahedron]", "C": "6 Ti (4 at 2.12 and 2 at 2.13 Å)", "N": "6 Ti (4 at 2.13 and 2 at 2.15 Å)"}, "lowest_mixture_of_other_formulas": [{"formula": "Ti6CN5", "space_group": "C2/m", "share_of_atoms": 0.5, "formation_energy_eV_per_atom": -1.805, "structure_is_from": "Alexandria"}, {"formula": "Ti2CN", "space_group": "I4_1/amd", "share_of_atoms": 0.5, "formation_energy_eV_per_atom": -1.506, "structure_is_from": "our own calculations"}], "energy_above_that_mixture_meV_per_atom": -1}, "structure": {"cell": {"a": 3.014, "b": 4.256, "c": 9.058}, "sites": [["Ti", "2a", 0, 0, 0], ["Ti", "4i", 0, 0, 0.336], ["C", "2d", 0.5, 0, 0.5], ["N", "4j", 0.5, 0, 0.1659]], "relaxed_in": "r²SCAN", "before_relaxation": {"source": "a calculated one from the Alexandria database", "space_group": "Immm", "cell": {"a": 3.022, "b": 4.278, "c": 9.091}, "sites": [["Ti", "2a", 0, 0, 0], ["Ti", "4i", 0, 0, 0.3354], ["C", "2d", 0.5, 0, 0.5], ["N", "4j", 0.5, 0, 0.166]]}}, "notes_on_the_results": {"notes": ["Through its 2 C and 4 N, each Ti shares edges with 12 Ti, and corners with 6 Ti (Ti–C/N–Ti 179 to 180°).", "The relaxed crystal is itself among the listed phases, one from Alexandria.", "No lower state came from starting with parallel spins."]}, "run_times": {"relaxation_and_ground_state": ["The learned potential PET-MAD, first guess at the structure, which DFT may not use (6 atoms): 11 s on 4 vCPUs (Intel Xeon).", "r²SCAN single point, 5 runs (6 atoms): from 4 s (540 k-points, light settings) to 12 s (144 k-points, spin-polarised) on 4 vCPUs, summing to 41 s.", "r²SCAN relaxation (6 atoms, 576 k-points, 6 steps): 9 s on 4 vCPUs (AMD EPYC).", "r²SCAN relaxation (6 atoms, 1,536 k-points, 5 steps): 8 s on 16 vCPUs (AMD EPYC).", "r²SCAN single point with band energies (6 atoms, 960 k-points, bands at 596 k-points): 7 s on 16 vCPUs (AMD EPYC).", "Together these used 8.1 vCPU-minutes."]}}